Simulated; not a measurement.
{"formula": "Sc6Ni5Ir", "space_group": "Cmmm", "property": "relaxed structure and formation energy", "method": {"name": "r²SCAN", "program": "dft", "known_error": "On alloys and other crystals with few anions or none in our tests, it missed measured formation enthalpies by 0.05 eV per atom and volumes by 1.5% on average. Its competing phases and elements may have used any of our builds. Put on one zero, their energies agreed within 0.13 meV per atom in nine of ten, but about one magnetic run in fifty ended in another state."}, "notes": ["A learned potential took the relaxation's first steps, and DFT finished it. No distortion of lower symmetry was looked for, except any that an order of spins or orbitals brings, so the crystal may be unstable against one.", "The values with spin–orbit coupling rest on a further run, with no atom moved. All the others leave it out.", "The hull is built from a list of measured and predicted phases of these elements, in the same method. Most of those were relaxed by a learned potential and then loosely by DFT, which in a few left the potential's cell as it was.", "In our tests the cohesive energies of 22 transition metals missed by 0.4 eV per atom on average, and a compound carries its elements' errors in proportion.", "The states at the Fermi level are averaged over about 0.1 eV.", "A label such as Sc1 counts that element's sites, in the structure's order.", "The formation energy is relative to hcp Sc (ferromagnetic in r²SCAN, unlike the real metal; the moments lower that metal by about 40 meV per Sc atom), ferromagnetic fcc Ni and fcc Ir.", "Our list of phases has no other structure of this formula, so none was compared."], "values": {"formation_energy_eV_per_atom": -0.581, "energy_above_hull_meV_per_atom": 5, "cohesive_energy_eV_per_atom": 5.13, "band_gap_eV": 0.0, "states_at_fermi_level_per_eV_per_atom": 0.63, "unenhanced_sommerfeld_coefficient_mJ_per_K2_per_mol_of_atoms": 1.49, "density_g_per_cm3": 6.62, "volume_Å3_per_atom": 15.79, "magnetic_order": "none", "formation_energy_with_spin_orbit_eV_per_atom": -0.578, "band_gap_with_spin_orbit_eV": 0.0, "states_at_fermi_level_with_spin_orbit_per_eV_per_atom": 0.64, "dimensions_of_bonding": 3, "is_polar": false, "nearest_neighbours_Å": {"Sc–Ni": 2.72, "Sc–Ir": 2.75}, "neighbours": {"Sc1": "6 Ni (2 at 2.72, 2 at 2.73 and 2 at 2.74 Å), 2 Ir at 2.75 Å and 6 Sc (1 at 3.12, 4 at 3.17 and 1 at 3.19 Å)", "Sc2": "7 Ni (4 at 2.73 and 3 at 2.74 Å), 1 Ir at 2.75 Å and 6 Sc (3 at 3.14 and 3 at 3.17 Å)", "Ni1": "8 Sc (4 at 2.73 and 4 at 2.74 Å), 4 Ni at 3.15 Å and 2 Ir at 3.16 Å", "Ni2": "8 Sc (2 at 2.72 and 6 at 2.73 Å) and 6 Ni (2 at 3.15, 2 at 3.16 and 2 at 3.18 Å)", "Ni3": "8 Sc (2 at 2.73 and 6 at 2.74 Å), 4 Ni (2 at 3.16 and 2 at 3.17 Å) and 2 Ir at 3.16 Å", "Ir": "8 Sc at 2.75 Å and 6 Ni at 3.16 Å"}, "lowest_mixture_of_other_formulas": [{"formula": "ScNi", "space_group": "Pm-3m", "share_of_atoms": 0.667, "formation_energy_eV_per_atom": -0.466, "structure_is_from": "the Materials Project"}, {"formula": "Sc2NiIr", "space_group": "Fm-3m", "share_of_atoms": 0.333, "formation_energy_eV_per_atom": -0.826, "structure_is_from": "the Materials Project"}], "energy_above_that_mixture_meV_per_atom": 5}, "structure": {"cell": {"a": 4.475, "b": 13.419, "c": 6.31}, "sites": [["Sc", "4k", 0, 0, 0.2476], ["Sc", "8n", 0, 0.3323, 0.2488], ["Ni", "2b", 0.5, 0, 0], ["Ni", "4i", 0, 0.1656, 0], ["Ni", "4j", 0, 0.1662, 0.5], ["Ir", "2c", 0.5, 0, 0.5]], "relaxed_in": "r²SCAN", "before_relaxation": {"source": "a calculated one from the Alexandria database", "space_group": "Cmmm", "cell": {"a": 4.523, "b": 13.551, "c": 6.315}, "sites": [["Sc", "4k", 0, 0, 0.2482], ["Sc", "8n", 0, 0.3327, 0.2495], ["Ni", "2b", 0.5, 0, 0], ["Ni", "4i", 0, 0.1658, 0], ["Ni", "4j", 0, 0.1659, 0.5], ["Ir", "2c", 0.5, 0, 0.5]]}}, "notes_on_the_results": {"notes": ["The relaxed crystal is itself among the listed phases, one from Alexandria.", "No lower state came from starting with parallel or opposed spins."]}, "run_times": {"relaxation_and_ground_state": ["The learned potential PET-OMat, first guess at the structure, which DFT may not use (12 atoms): 8 s on 4 vCPUs (AMD EPYC).", "r²SCAN single point, 10 runs (12 atoms): from 11 s (162 k-points, light settings) to 46 s (162 k-points, spin-polarised, light settings) on 4 vCPUs (AMD EPYC), summing to 4.4 min.", "r²SCAN single point (12 atoms, 480 k-points): 15 s on 16 vCPUs (AMD EPYC).", "r²SCAN relaxation, 2 runs (12 atoms, 5 steps): 13 s (192 k-points) and 14 s (480 k-points) on 16 vCPUs (AMD EPYC).", "r²SCAN single point with band energies (12 atoms, 216 k-points, bands at 214 k-points): 11 s on 16 vCPUs (AMD EPYC).", "r²SCAN single point with density of states (12 atoms, 135 k-points, 1,080-point k-mesh for the density of states): 11 s on 16 vCPUs (AMD EPYC).", "r²SCAN+SOC single point with density of states (12 atoms, 135 k-points, 1,080-point k-mesh for the density of states): 39 s on 16 vCPUs (AMD EPYC).", "Together these used 46 vCPU-minutes."]}}